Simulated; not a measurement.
{"formula": "CsSbH2Cl8", "space_group": "P-1", "property": "effective masses", "method": {"name": "r²SCAN+rVV10 without spin–orbit coupling or phonons, as the bare bands' conductivity masses, averaged over each edge's carriers at 300 K", "program": "The DFT code and BoltzTraP2 26.3.1", "known_error": "We have no test on bands as narrow as its holes', whose masses depend strongly on the functional, and whose real carriers often hop as small polarons, while in our tests the electrons' masses of 12 semiconductors were 8% off HSE06's."}, "notes": ["A carrier's mass is the harmonic mean over directions.", "The distance to the next band is the least at one k-point, among the states within 0.1 eV of the edge.", "A density-of-states mass gives the effective density of states at 300 K, and can lie under the conductivity mass where a band isn't parabolic.", "Coordinates of k are in the reciprocal axes of the conventional cell.", "The remaining notes are on the crystal's structure and ground state.", "The gap of a halide in r²SCAN+rVV10 is typically 25 to 35% too narrow, by our tests."], "values": {"electron_mass_mₑ": 2.7, "electron_masses_by_direction_mₑ": {"at 5° from [1−11]": 1.8, "at 6° from [1−1−1]": 2.3, "at 15° from [110]": 7.7}, "electron_density_of_states_mass_mₑ": 2.4, "effective_density_of_conduction_states_at_300_K_per_cm3": 9.2e+19, "conduction_bottom_at": "Γ", "distance_to_the_next_conduction_band_eV": 3.79, "hole_mass_mₑ": 6.2, "hole_masses_by_direction_mₑ": {"normal to the bc plane": 3.3, "at 15° from [011]": 9.2, "at 2° from [01−1]": 14}, "hole_density_of_states_mass_mₑ": 7.5, "effective_density_of_valence_states_at_300_K_per_cm3": 5.2e+20, "valence_top_at": "zone-boundary point k = (0.5, 0, 0.5)", "distance_to_the_next_valence_band_eV": 0.04}, "structure": {"cell": {"a": 6.291, "b": 6.366, "c": 8.009, "alpha": 75.46, "beta": 82.4, "gamma": 81.78}, "sites": [["Cs", "1a", 0, 0, 0], ["Sb", "1g", 0, 0.5, 0.5], ["H", "2i", 0.3918, 0.1917, 0.2722], ["Cl", "2i", 0.1089, 0.5453, 0.7629], ["Cl", "2i", 0.2154, 0.1492, 0.5417], ["Cl", "2i", 0.3016, 0.6706, 0.3413], ["Cl", "2i", 0.4527, 0.2182, 0.1073]], "relaxed_in": "r²SCAN+rVV10", "starting_structure": "a calculated one from the Alexandria database"}, "ground_state": {"method": "r²SCAN+rVV10", "program": "dft", "energy_above_hull_meV_per_atom": 10, "magnetic_order": "none"}, "run_times": {"this_property": ["r²SCAN+rVV10 single point with band energies, 5 runs (12 atoms, 45 k-points): from 6 s (bands at 96 k-points) to 17 s (bands at 320 k-points) on 16 vCPUs, summing to 59 s.", "r²SCAN+rVV10 single point with band energies (12 atoms, 45 k-points, bands at 1 k-point): 9 s on 4 vCPUs (AMD EPYC).", "BoltzTraP2, band interpolation and Boltzmann transport (12 atoms, 7 bands, 457 irreducible k-points): 7 s on 4 vCPUs (Intel Xeon).", "Together these used 17 vCPU-minutes."]}}